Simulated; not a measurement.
{"formula": "V3SeI3Br4", "space_group": "P1", "property": "a calculation that gave no result", "of": {"calculation": "the peeling of one layer"}, "method": {"name": "the peeling of one layer, for the crystal as relaxed in r²SCAN+U+rVV10 (U = 1 eV on V)", "program": "The DFT code for the ground state"}, "notes": ["The remaining notes are on the crystal's structure and ground state.", "In our tests on five chlorides and bromides, the gap in r²SCAN with a U was up to 1.5 eV too narrow.", "With spin–orbit coupling a gap in r²SCAN+U+rVV10 is usually too narrow, so it needn't be nearer the real one than the gap without.", "r²SCAN+U+rVV10 can choose the wrong magnetic order, or give one to a crystal that really has none.", "With a U, an order of the d orbitals can distort a crystal far more than it really does."], "caution": "Some of these results are doubtful; see the notes after them.", "structure": {"cell": {"a": 6.319, "b": 7.522, "c": 7.617, "alpha": 60.67, "beta": 89.56, "gamma": 89.44}, "sites": [["V", "1a", 0, 0, 0], ["V", "1a", 0.0011, 0.4642, 0.995], ["V", "1a", 0.9978, 0.9872, 0.4786], ["Se", "1a", 0.7713, 0.1423, 0.1621], ["I", "1a", 0.7474, 0.1512, 0.6548], ["I", "1a", 0.7507, 0.6497, 0.1526], ["I", "1a", 0.7535, 0.6447, 0.6575], ["Br", "1a", 0.2228, 0.8131, 0.8268], ["Br", "1a", 0.2271, 0.3082, 0.3132], ["Br", "1a", 0.2334, 0.8283, 0.3204], ["Br", "1a", 0.2405, 0.3084, 0.835]], "relaxed_in": "r²SCAN+U+rVV10 (U = 1 eV on V)", "starting_structure": "a calculated one, made by putting other elements into a structure from the Materials Project or the Crystallography Open Database and relaxing it with the learned potential PET-OMat"}, "ground_state": {"method": "r²SCAN+U+rVV10", "program": "dft", "energy_above_hull_meV_per_atom": 70, "magnetic_order": "ferromagnetic"}, "notes_on_the_results": {"notes": ["Those differ slightly, which adds to the error of any difference between the runs, and can by itself fail a check.", "One of the crystal's layers was to be taken out into vacuum, but its electrons with a U went into other orbitals than they fill in the crystal.", "The remaining notes are on the crystal's structure and ground state.", "The crystal's relaxation began in space group P3m1 with 11 atoms in the primitive cell, and didn't keep that symmetry."]}, "run_times": {"this_calculation": ["r²SCAN+U+rVV10 single point, 2 runs (22 atoms, spin-polarised): 37 s (12 k-points, cell with vacuum) and 98 s (72 k-points) on 16 vCPUs.", "r²SCAN+U+rVV10 relaxation in a fixed cell, 4 runs (22 atoms, 12 k-points, spin-polarised, cell with vacuum): from 59 s to 2.1 min (both of those: 6 steps) on 16 vCPUs, summing to 5.6 min.", "r²SCAN+U+rVV10 relaxation in a fixed cell, 4 runs (22 atoms, 12 k-points, spin-polarised, cell with vacuum): from 20 min (4 steps) to 43 min (8 steps) on 32 vCPUs (Intel Xeon), summing to 2.1 h.", "Together these used 69 vCPU-hours."]}}